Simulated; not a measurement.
{"formula": "FeV2O6", "space_group": "C2/c", "property": "dielectric response", "method": {"name": "r²SCAN+U (U = 2.5 eV on Fe and 1 eV on V) finite displacements for the vibrations and the Born charges, by forces and Berry phases, and HSE06 perturbation theory for the electronic permittivity, at 0 K, in its magnetic order", "program": "dft", "known_error": "In our tests of this method on magnetic insulators in which HSE06 gave a value, most of them with a U, the electronic permittivity was typically 5% from the measured one (12 crystals, whose mean errors reached 10%), and the static one typically 7% (15, many measured at room temperature, whose mean errors reached 21%)."}, "notes": ["Perturbation theory here doesn't take r²SCAN with spin, so the electronic permittivity is HSE06's, on the same structure.", "The indices and the reflectance, at normal incidence, hold well below the gap and above the vibrations, and the polarisability is by Clausius and Mossotti's relation. A single permittivity is a mean over directions, and the single index and the reflectance follow from the mean electronic permittivity. The principal indices are listed lowest first, and the birefringence is their spread.", "Tensors have x along a and y in the plane of a and b, and a Born tensor is that of the atom at its site's listed position, with a row for each direction of the field. An element's sites are numbered in the structure's order.", "The listed frequencies are harmonic, at Γ and transverse, with each degenerate set given once. Stability away from Γ wasn't calculated.", "The remaining notes are on the crystal's structure and ground state.", "In our tests on oxides, the gap in r²SCAN with a U missed measured ones by 0.5 eV on average, and was about as often too wide as too narrow.", "r²SCAN+U can choose the wrong magnetic order, or give one to a crystal that really has none."], "caution": "Some of these results are doubtful; see the notes after them.", "values": {"static_permittivity": 8.96, "electronic_permittivity": 4.3, "ionic_permittivity": 4.66, "refractive_index": 2.07, "principal_refractive_indices": [2.057, 2.058, 2.108], "birefringence": 0.051, "reflectance_below_the_gap": 0.122, "electronic_polarisability_Å3_per_formula_unit": 15.4, "static_permittivity_tensor": [[8.33, 0, -0.76], [0, 7.58, 0], [-0.76, 0, 11.0]], "electronic_permittivity_tensor": [[4.37, 0, -0.1], [0, 4.23, 0], [-0.1, 0, 4.31]], "born_charges_e": [{"site": "Fe", "mean": 2.66, "tensor": [[3.16, 0, 0.22], [0, 2.71, 0], [0.34, 0, 2.13]]}, {"site": "V", "mean": 4.4, "tensor": [[3.84, 0.66, -0.77], [0.09, 3.88, -0.15], [-0.69, 0.38, 5.47]]}, {"site": "O1", "mean": -1.74, "tensor": [[-2.83, -0.41, -0.73], [-0.46, -1.03, 0.21], [-0.58, 0.01, -1.37]]}, {"site": "O2", "mean": -2.35, "tensor": [[-1.27, -0.82, 1.3], [-0.58, -1.42, 1.52], [1.23, 2.2, -4.36]]}, {"site": "O3", "mean": -1.64, "tensor": [[-1.32, -1.29, 0.08], [-0.81, -2.78, 0.04], [-0.12, -0.43, -0.81]]}], "infrared_active_frequencies_cm-1": [82, 115, 157, 158, 188, 213, 214, 237, 273, 283, 285, 318, 334, 338, 351, 398, 492, 593, 666, 791, 825, 901, 936, 951], "permittivity_that_each_adds": [0.15, 0.31, 0.27, 0.21, 0.01, 0.22, 0.03, 0.01, 0.39, 0.23, 0.01, 0.39, 0.0, 0.01, 0.01, 0.14, 0.04, 0.0, 1.47, 0.07, 0.35, 0.25, 0.05, 0.03], "other_optical_frequencies_cm-1": [66, 90, 118, 122, 129, 148, 161, 180, 195, 227, 263, 271, 281, 291, 305, 346, 353, 358, 382, 537, 592, 673, 719, 869, 877, 937, 941], "highest_polar_longitudinal_frequency_cm-1": 1011}, "structure": {"cell": {"a": 9.964, "b": 9.056, "c": 5.803, "beta": 110.42}, "sites": [["Fe", "4e", 0, 0.086, 0.25], ["V", "8f", 0.2021, 0.4101, 0.2413], ["O", "8f", 0.1177, 0.0797, 0.647], ["O", "8f", 0.1388, 0.4917, 0.946], ["O", "8f", 0.1458, 0.238, 0.2225]], "relaxed_in": "r²SCAN+U (U = 2.5 eV on Fe and 1 eV on V)", "starting_structure": "a calculated one from the Materials Project"}, "ground_state": {"method": "r²SCAN+U", "program": "dft", "energy_above_hull_meV_per_atom": 15, "magnetic_order": "antiferromagnetic"}, "notes_on_the_results": {"notes": ["Of the 4.66 that the ions add to the mean permittivity, 1.47 comes from the vibration at 666 cm⁻¹ (kinetic energy 80% O and 20% V), 0.39 from that at 318 cm⁻¹ (71% O, 15% Fe and 14% V) and 0.39 from that at 273 cm⁻¹ (46% O, 33% Fe and 21% V). The lowest vibration that adds 0.1 or more is at 82 cm⁻¹ (83% O and 11% Fe), and adds 0.15. The polar vibrations' mean frequency, weighted by what each adds and taken over inverse squares, is 228 cm⁻¹.", "The lowest optical vibration's kinetic energy is 55% O and 43% V, and the highest one's 76% O and 24% V.", "Where the gap without exact exchange is narrow or closed, as it is here, HSE06's electronic permittivity can be far off.", "The structure's symmetry forbids piezoelectricity.", "For comparison, the crystal was relaxed again and calculated wholly in PBEsol, with a U of 3.5 eV on Fe and 2.4 eV on V. Its volume there is 0.2% smaller. Its gap on the k-mesh is then 1.47 eV. That gives a mean electronic permittivity of 5.00 and a static one of 9.97, with the lowest vibration at 62 cm⁻¹. That relaxation, and any run in PBEsol with phonons or Berry phases, count in this record's times, but not in its values."]}, "run_times": {"this_property": ["r²SCAN+U finite-difference Γ-point phonons with their ground state (36 atoms, 48 k-points, spin-polarised): 37 min on 16 vCPUs (AMD EPYC).", "r²SCAN+U single point with Berry-phase polarisation (36 atoms, 112 k-points, spin-polarised): 2.9 min on 4 vCPUs (Intel Xeon 6975P-C).", "r²SCAN+U single point with Berry-phase polarisation, 24 runs (36 atoms, 112 k-points, spin-polarised): 2.9 to 14 min each on 16 vCPUs, summing to 2.5 h.", "r²SCAN+U single point with Berry-phase polarisation, 3 runs (36 atoms, 112 k-points, spin-polarised): 12 to 13 s each on one H100 GPU, summing to 38 s.", "HSE06 single point (36 atoms, 20 k-points, spin-polarised): 21 min on 16 vCPUs (Intel Xeon 6975P-C).", "HSE06 DFPT permittivity and Born charges with their ground state (36 atoms, 20 k-points, further k-points of its own for the field's response, spin-polarised): 13 min on 32 vCPUs (AMD EPYC).", "PBEsol+U single point, 3 runs (36 atoms, spin-polarised): from 16 s (24 k-points) to 2.1 min (84 k-points) on 4 vCPUs, summing to 2.7 min.", "PBEsol+U search for the lowest filling of the orbitals (36 atoms, 6 k-points, spin-polarised, light settings): 2.3 min on 4 vCPUs (Intel Xeon 6975P-C).", "PBEsol+U relaxation (36 atoms, 24 k-points, spin-polarised, 5 steps): 4 s on one H100 GPU.", "PBEsol+U single point with band energies (36 atoms, 84 k-points, bands at 82 k-points, spin-polarised): 31 s on 16 vCPUs (AMD EPYC).", "PBEsol+U single point with band energies (36 atoms, 84 k-points, bands at 55 k-points, spin-polarised): 2.5 min on 4 vCPUs (Intel Xeon).", "PBEsol+U DFPT Γ-point phonons, permittivity and Born charges with their ground state (36 atoms, 36 k-points, 4×4×4 k-mesh for the field's response in a reduced basis, spin-polarised): 3.6 h on 16 vCPUs (AMD EPYC).", "Together these used 120 vCPU-hours and 42 s of an H100."]}}